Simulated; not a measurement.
{"defect": "Ga in place of Al", "place": "1.0 Å into the amorphous Al₂SiO₅ from interface 2, the N face, (000-1), of GaN under Al₂SiO₅", "stack": "Al₂SiO₅ on GaN(0001)", "series": ["Ga on the Al site of amorphous Al₂SiO₅ in a stack of Al₂SiO₅ on GaN(0001), by its depth at interface 2, the N face, (000-1), of GaN under Al₂SiO₅"], "model": "The clean cell has 275 atoms and is 11.5 × 11.5 Å in the plane. It repeats 13 Å of GaN and 11 Å of amorphous Al₂SiO₅, with no vacuum. The cell is a periodic stack of 13 Å of GaN(0001), at its own r²SCAN lattice in the plane, and 11 Å of amorphous Al₂SiO₅, of about 2.8 g/cm³. The channel's two faces have 14 Ga–O, 7 N–Al, 5 N–Si, 3 N–H and 1 Ga–H bonds. The film has just enough oxygen to close every shell. The learned potentials NEP89 and PET-MAD melted the film and cooled it over about 110 ps, with restraints that kept the faces' chosen bonds, the layers and a small dipole, and kept it from crystallising. It was chosen from several such quenches for a clean gap and a weak field in the channel, in r²SCAN. r²SCAN made and undid 12 defects in it, to let it settle, and relaxed its atoms and its period. A real interface has many local structures, and this is only one model.", "method": "Plane-wave PAW DFT in our DFT code, with waves that fade out about a cutoff of 510 eV and end at 561, the one k-point (¼, ¼, ¼) and 0.01 eV of Gaussian smearing. The meta-GGA r²SCAN and the screened hybrid HSE06 each relaxed all the atoms, at a fixed lattice. The learned potential PET-MAD, which knows no charge, relaxed 42 starts near this site and proposed 10 forms. Rough neutral single points, and then the relaxed states' orbitals, suggested which charges could be stable with the Fermi level between about -0.9 and 4.8 eV on HSE06's scale below. No charge past ±4 was tried, nor past ±2 in a cell that differs from the clean one only by an O atom or an added H. r²SCAN relaxed the likeliest forms, and some that were built by rule, with the charge +2, +1, 0 or −1. In each charge that it held, it also relaxed any new form among the lowest two that another learned potential found from those forms and 32 or more distortions. That search had two rounds, whose starts and forms are counted together, repeats included. The second had more and other distortions, and handed up to twice as many forms to r²SCAN. HSE06 relaxed the lowest of them and further starts, with the charge +2, +1, 0 or −1. Each charge's lowest state was then solved again, in every functional, with a free spin and a search for lower electronic states. A charge counts only if it stays at the defect. Its periodic images are removed by this study's own solution of Komsa and Pasquarello's model, with a Gaussian charge and a fitted dipole between layers of calculated permittivity, lined up at the far atoms. As a check, HSE06 relaxed each state again in a cell of twice the area, without that search. A layer's band edges are calculated apart, in the same functional on a k-mesh, and lined up by the potential at its inner atoms. They are the bulk material's, and lack a thin layer's confinement, though a monolayer's are those of the lone sheet. A crystal's have r²SCAN's shift from spin–orbit coupling, which nothing else has, and a glass's lie in the tails of its bands. No energy has vibrations or temperature.", "known_errors": "Against 10 measured levels of dangling bonds at Si and SiC under SiO₂, HSE06 was 0.58 eV off on average (28% of the gap). That failed our check, as it did no better between like cases than predicting no change. On Si its +1/0 levels were on average 0.31 eV too low (28%), and its 0/−1 levels 0.13 eV too high (12%). On SiC those of a C adatom over a second-layer C, which may not be the measured centre, were 2.01 eV too high (62%). On the hollow site, which was tried afterwards, its +1/0 level was 0.43 eV too low (13%), and its 0/−1 level 0.92 eV too high (28%). Against 46 measured levels of main-group defects in bulk crystals, placed in the middle of such stacks' channels, HSE06 gave a value for 43, and was 0.13 eV off on average (7% of the gap). That missed our marks, but beat predicting no change between like cases. Against 24 measured levels of transition metals placed likewise, HSE06 was 0.18 eV off on average (13% of the gap). That passed our check. Against 9 measured levels in insulators, which are less surely assigned, HSE06 gave a value for 7, and was 0.54 eV off on average (8% of the insulator's calculated gap), mostly too low. That missed our marks, but beat predicting no change between like cases. Against 36 measured valence offsets at insulators, HSE06 was 0.73 eV off on average (36% of their size), mostly too low. That missed our marks, but beat predicting no change between like cases. HSE06's isotropic hyperfine couplings were a median of 22% from 9 measured ones. That missed our marks, but beat predicting no change between like cases. A 4×4 k-mesh moved r²SCAN's formation energies of seven defects by up to 0.03 eV (about 1%) in a stack on Si that is 12 Å wide, and a Si vacancy's by 0.18 eV (about 5%) in one of 11 Å. The search for forms had one round unless the method says two, and it can miss a lower one, above all in a glass. After one round, a harder search put some charge over 0.1 eV lower in r²SCAN in 18 of 70 random defects, by 0.55 eV on average (19% of those formation energies) and up to 1.3. After two, a third round did so in 8 of 50 others, by 0.47 eV on average (23% of those formation energies) and up to 1.0. A state with fewer than two unpaired electrons had our DFT code's light search for lower electronic states, and its standard one lowered none of 180 such states. In 139 defects, VASP's r²SCAN levels on the same structures differed by 0.02 eV on average (0.8% of the first layer's HSE06 gap).", "notes": ["The defect may have further levels in its own layer's wider gap, since a charge whose orbital lies in the bands of GaN can't be kept on it here.", "A level within about 1 eV of an edge of amorphous Al₂SiO₅ may be that of a carrier which the glass traps by itself, beside the defect.", "At a level outside the gap of GaN, one of the two charges would in time give its carrier to those bands. It stays at the defect here, since this thin cell's gap is wider or its own atoms hold it."], "conventions": "Edges, levels and orbitals count from each functional's own valence edge of GaN, where that layer comes nearest to the defect. A formation energy has the Fermi level there, and exchanges atoms with α-Ga and fcc Al. A solid element has its r²SCAN structure, a dense k-mesh, and no spin unless it's Cr, Mn, Fe, Co or Ni. A hybrid's energy for a metal is a doubtful zero, as the program often warned there of an unstable state, and its search lowered Co and Ni by 0.1 to 0.3 eV an atom. Atoms keep their numbers in the clean stack. The near atoms' places count from the defect's centre, with z across the layers. Each is at its periodic image nearest that, so a bond may cross the cell's edge. An IAO charge is an atom's charge in our DFT code's intrinsic atomic orbitals. A distortion includes any shift of whole layers against each other, which so small a cell can exaggerate.", "the_site_in_the_clean_stack_in_HSE06": {"atoms": [{"atom": "Al231", "bonds_angstrom": ["O 1.809", "O 1.881", "O 1.937", "O 1.939", "N 1.950"], "iao_charge": 1.28}]}, "band_edges_eV": {"HSE06": {"GaN": {"valence": 0.0, "conduction": 3.21}, "amorphous Al₂SiO₅": {"valence": -0.93, "conduction": 4.78}}, "HISS": {"GaN": {"valence": 0.0, "conduction": 4.06}, "amorphous Al₂SiO₅": {"valence": -1.18, "conduction": 5.58}}, "TASK": {"GaN": {"valence": 0.0, "conduction": 3.11}, "amorphous Al₂SiO₅": {"valence": -0.75, "conduction": 5.77}}, "r²SCAN": {"GaN": {"valence": 0.0, "conduction": 2.36}, "amorphous Al₂SiO₅": {"valence": -0.69, "conduction": 3.92}}, "G₀W₀ from HSE06, in the bulk crystal, on HSE06's scale, with no like correction to the defect's levels": {"known_error": "G₀W₀'s edges aren't shown to be better than the hybrids'. It has no vertex terms or vibrations, its gap of Si is 1.41 eV, or 26% over the 1.12 measured at room temperature, and a start from r²SCAN made seven crystals' gaps 6 to 15% narrower.", "GaN": {"valence": -0.8, "conduction": 3.11}}}, "lowest held charges as the Fermi level rises through the gap of GaN": {"HSE06": ["0"], "HISS": ["+1", "0"], "TASK": ["0"], "r²SCAN": ["0"]}, "charge_transition_levels": [{"charges": "+1/0", "eV": {"HSE06": -0.15, "HISS": 0.23, "TASK": -0.67, "r²SCAN": -0.62}, "against GaN": {"under the valence edge": ["HSE06", "TASK", "r²SCAN"], "in the gap": ["HISS"]}, "in_HSE06": {"both_charges_can_be_the_lowest": true, "mass_weighted_distortion_angstrom_root_u": 6.8, "note": "The two charges differ in their bonds, so the distortion and any relaxation energy include that rebonding, which may have a barrier.", "from the edges of GaN, eV": {"over_valence": -0.15, "under_conduction": 3.36}, "from the edges of amorphous Al₂SiO₅, eV": {"over_valence": 0.79, "under_conduction": 4.93}, "at the fixed atoms of charge +1": {"vertical_level_eV": 1.48, "relaxation_energy_eV": 1.63}, "eV in a cell of twice the area": -0.17}}], "charge_states": [{"charge": "+1", "formation_energy_eV": {"HSE06": 2.92, "HISS": 2.7, "r²SCAN": 3.44}, "in_HSE06": {"net_spin_moment_mu_B": 1, "atoms": [{"atom": "Ga276", "bonds_angstrom": {"O239": 1.871, "O256": 1.921, "O237": 1.942, "O210": 1.953, "O207": 2.023}, "iao_charge": 1.2}, {"atom": "N13", "bonds_angstrom": {"Ga29": 1.922, "Ga18": 1.93, "Ga28": 1.933}, "bond_angles_degrees": [114.5, 115.6, 118.1], "iao_charge": -0.59, "iao_charge_in_the_clean_stack": -0.91}], "new_bonds_angstrom": {"O207–Ga276": 2.02, "O210–Ga276": 1.95, "O237–Ga276": 1.94, "O239–Ga276": 1.87, "O256–Ga276": 1.92}, "largest_move_of_a_host_atom_angstrom": {"within 5 Å": 0.31, "beyond": 0.13}, "hirshfeld_spins": {"N13": 0.72}, "hyperfine_couplings_MHz": [{"atom": "N13", "isotope": "N-14", "isotropic": 31.1, "principal_values": [-7.2, -7.1, 107.6]}, {"atom": "Ga28", "isotope": "Ga-69", "isotropic": -103.0, "principal_values": [-105.2, -102.5, -101.4]}, {"atom": "O239", "isotope": "O-17", "isotropic": -8.2, "principal_values": [-17.9, -3.5, -3.3]}, {"atom": "Ga276", "isotope": "Ga-69", "isotropic": -15.0, "principal_values": [-15.8, -15.5, -13.6]}], "localised_orbitals": [{"eV": 1.33, "spin": "down", "filling": 0.0, "share_on_the_near_atoms": 0.76, "largest_shares": {"N13": 0.65}}], "included_correction_for_periodic_images_eV": 0.12, "near_atoms_angstrom": {"Ga276": [0.15, 0.0, -0.73], "O239": [-0.12, 1.72, -0.06], "O207": [-1.8, -0.43, -0.39], "O237": [1.06, -1.69, -0.41], "O210": [2.02, 0.51, -0.45], "N13": [-0.29, -0.02, 2.22], "O256": [-0.6, -0.15, -2.5], "Al229": [2.66, -1.02, 0.16], "Si269": [2.01, 2.14, -0.13], "Si169": [-2.23, -0.18, -2.01], "Ga18": [1.52, 0.54, 2.57], "Si262": [-1.03, 3.04, 0.26], "Al184": [-2.47, -2.08, -0.05], "Al194": [0.41, -3.23, 0.12], "Ga28": [-0.77, -1.85, 2.62], "Ga29": [-1.63, 1.3, 2.63], "N4": [1.88, 2.3, 1.73]}}, "change of HSE06's formation energy in a cell of twice the area, eV": 0.01}, {"charge": "0", "formation_energy_eV": {"HSE06": 2.77, "HISS": 2.94, "r²SCAN": 2.82}, "in_HSE06": {"net_spin_moment_mu_B": 0, "atoms": [{"atom": "Ga276", "bonds_angstrom": {"O239": 1.895, "O207": 1.952, "N13": 1.968, "O237": 2.0, "O210": 2.044}, "iao_charge": 1.12}], "new_bonds_angstrom": {"N13–Ga276": 1.97, "O207–Ga276": 1.95, "O210–Ga276": 2.04, "O237–Ga276": 2.0, "O239–Ga276": 1.89}, "largest_move_of_a_host_atom_angstrom": {"within 5 Å": 0.1, "beyond": 0.03}, "included_correction_for_periodic_images_eV": 0.0, "near_atoms_angstrom": {"Ga276": [0.0, 0.0, 0.0], "O239": [-0.07, 1.89, -0.12], "O207": [-1.89, -0.37, -0.33], "N13": [-0.25, -0.04, 1.95], "O237": [1.03, -1.68, -0.33], "O210": [1.95, 0.52, -0.32], "O256": [-0.65, -0.1, -2.46], "Al229": [2.63, -1.01, 0.18], "Si269": [1.95, 2.15, -0.13], "Si169": [-2.2, -0.12, -1.97], "Ga18": [1.49, 0.53, 2.58], "Ga28": [-0.75, -1.78, 2.6], "Al194": [0.39, -3.22, 0.15], "Al184": [-2.51, -2.07, -0.08], "Ga29": [-1.56, 1.25, 2.57], "Si262": [-1.04, 3.13, 0.27], "N4": [1.87, 2.31, 1.77]}}, "change of HSE06's formation energy in a cell of twice the area, eV": -0.01}], "charges_tried_and_not_held": {"HSE06": {"+2": "the charge or a change of bonds went elsewhere in the stack", "−1": "an electron lay in the stack's own empty states, wholly or in part"}, "r²SCAN": {"+2": "a hole lay in the stack's own filled states, wholly or in part", "−1": "an electron lay in the stack's own empty states, wholly or in part"}}, "agreement_of_the_functionals": {"formation_energies_of_one_sign": "2 of 2"}, "run_times": ["r²SCAN relaxation in our DFT code (275 atoms): 123 s on 16 vCPUs (AMD EPYC).", "search of the defect's forms with the learned potential PET-MAD, 2 runs (275 atoms): 200 to 247 s each on 16 vCPUs (AMD EPYC, Intel Xeon).", "r²SCAN single point with a search for lower states in our DFT code (275 atoms): 134 s on 16 vCPUs (AMD EPYC).", "r²SCAN rough single points on the proposed forms in our DFT code, 4 runs (275 atoms): 46 to 167 s each on 16 vCPUs (AMD EPYC 9755, Intel Xeon 6975P-C).", "r²SCAN relaxation in our DFT code, 10 runs (275 atoms): 13 to 30 s each on one H100.", "relaxations with a learned potential, and not DFT, 4 runs (275 atoms): 7 to 10 s each on one shared H100.", "r²SCAN single point with a search for lower states in our DFT code, 2 runs (275 atoms): 13 to 17 s each on one H100.", "HSE06 relaxation in our DFT code (275 atoms): 426 s on 16 vCPUs (AMD EPYC).", "HSE06 single point with a search for lower states in our DFT code (275 atoms): 43 s on one H200.", "HSE06 relaxation in our DFT code, 6 runs (275 to 550 atoms): 17 to 99 s each on one H100.", "HSE06 single point with a search for lower states in our DFT code, 3 runs (275 atoms): 41 to 50 s each on one H100.", "HISS single point with a search for lower states in our DFT code, 3 runs (275 atoms): 57 to 75 s each on one H100.", "TASK single point with a search for lower states in our DFT code, 2 runs (275 atoms): 18 to 22 s each on one H100.", "TASK single point with a search for lower states in our DFT code (275 atoms): 131 s on 16 vCPUs (AMD EPYC).", "HSE06 relaxation in our DFT code (550 atoms): 34 s on one H200."]}